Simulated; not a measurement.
{"formula": "NH4LuCl4", "space_group": "C2/c", "property": "electric field gradients and quadrupole couplings", "method": {"name": "r²SCAN+rVV10", "program": "dft", "known_error": "In our tests on 74 crystals, 83 quadrupole couplings of various elements lay typically 10% from the measured ones, and within 25% four times in five, though small ones can be far off."}, "notes": ["The gradients are for atoms at rest. Vzz is the tensor's principal value of largest size. A coupling is the size of eQVzz/h, for the isotope's tabulated quadrupole moment Q (Stone, IAEA, INDC(NDS)-0833, 2021). A site's number counts its element's sites in the structure's order.", "Spin–orbit coupling is left out, which can move the gradients at and beside Lu. In our tests it moved some heavy elements' by next to nothing, and Bi's in Bi₂Se₃ by over half.", "Our tests had no ²H, and no ¹⁴N in a molecule. Where water or a CH₃, NH₃ or NH₄ group turns, a measured coupling is an average, and can be far smaller.", "The remaining notes are on the crystal's structure and ground state.", "The gap in r²SCAN+rVV10 is typically 20 to 30% too narrow, by our tests."], "values": {"sites": {"N": {"Vzz_1e21_V_per_m2": -0.62, "asymmetry": 0.57, "isotope": "14N", "quadrupole_coupling_size_MHz": 0.304, "highest_NQR_line_MHz": 0.272}, "H1": {"Vzz_1e21_V_per_m2": 2.87, "asymmetry": 0.01, "isotope": "2H", "quadrupole_coupling_size_MHz": 0.198, "highest_NQR_line_MHz": 0.149}, "H2": {"Vzz_1e21_V_per_m2": 3.21, "asymmetry": 0.0, "isotope": "2H", "quadrupole_coupling_size_MHz": 0.222, "highest_NQR_line_MHz": 0.167}, "Lu": {"Vzz_1e21_V_per_m2": 8.76, "asymmetry": 0.68, "isotope": "175Lu", "quadrupole_coupling_size_MHz": 739, "highest_NQR_line_MHz": 151}, "Cl1": {"Vzz_1e21_V_per_m2": 4.48, "asymmetry": 0.71, "Vzz_axis": "at 36° to the line to its nearest atom, an H", "isotope": "35Cl", "quadrupole_coupling_size_MHz": 8.85, "highest_NQR_line_MHz": 4.78}, "Cl2": {"Vzz_1e21_V_per_m2": -4.84, "asymmetry": 0.49, "Vzz_axis": "at 25° to the line to its nearest atom, an H", "isotope": "35Cl", "quadrupole_coupling_size_MHz": 9.57, "highest_NQR_line_MHz": 4.97}}}, "structure": {"cell": {"a": 9.305, "b": 14.012, "c": 6.564, "beta": 123.58}, "sites": [["N", "4e", 0, 0.1332, 0.25], ["H", "8f", 0.0486, 0.1767, 0.4011], ["H", "8f", 0.098, 0.0924, 0.2701], ["Lu", "4e", 0, 0.5861, 0.25], ["Cl", "8f", 0.1634, 0.2909, 0.6864], ["Cl", "8f", 0.2026, 0.4571, 0.2128]], "relaxed_in": "r²SCAN+rVV10", "starting_structure": "a guess, made by putting other elements into another crystal's structure, and relaxing or resizing it with learned potentials"}, "ground_state": {"method": "r²SCAN+rVV10", "program": "dft", "energy_above_hull_meV_per_atom": 5, "magnetic_order": "none"}, "notes_on_the_results": {"notes": ["By Löwdin's projections, Cl1's p orbital along the axis of Vzz holds 1.79 electrons, and the two across it 1.87 each on average; Cl2's p orbital along the axis of Vzz holds 1.88 electrons, and the two across it 1.81 each on average. These counts move charge from anions to cations, so they compare only between sites with like neighbours, and to about 0.03 electron. In our tests an imbalance of under 0.2 electron followed the gradient poorly."]}, "run_times": {"this_property": ["r²SCAN+rVV10 single point with electric field gradients (20 atoms, 120 k-points): 13 s on 16 vCPUs (Intel Xeon).", "r²SCAN+rVV10 single point (20 atoms, 120 k-points): 18 s on 16 vCPUs (Intel Xeon).", "Together these used 8.3 vCPU-minutes."]}}